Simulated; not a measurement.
{"film": "organosilicate glass (SiCOH) with one methyl group to three Si", "gas": "HCl", "method": "Plane-wave PAW DFT in VASP 6.6.1, at Γ, in fixed periodic cells with one neutral molecule or atom of the gas. The learned potential PET-MAD-S 1.6, with D3, proposed the sites and paths, and chose the optimiser's steps. Any structure here was then relaxed on r²SCAN+rVV10's own forces, with a cutoff of 400 eV and VASP's standard PAW datasets for most non-metals. Those settings also gave the vibrations, and leave multiple bonds such as N₂'s about 1% too long. Energies are single points at those structures, with more accurate datasets and a cutoff of 600 eV, in r²SCAN+rVV10, rev-vdW-DF2, PBE0-D3(BJ) and r²SCAN. The last lacks long-range dispersion, and any of them may prefer another site or path than the first's. Spin is assumed to be absent. Energies have no zero-point or thermal term, unless they say so.", "cells": "The film is modelled by 5 periodic cells, with no surface, which were chosen from 12 for a low energy and a wide gap. Each was built from chosen groups, with no dangling bond, by Wooten, Winer and Weaire's bond switching on our own rough springs, at a chosen 1.72 g/cm³, so its chemistry is assumed, and a deposited film has more defects. The learned potential PET-MAD-S 1.6 then relaxed each, with or without a brief anneal, and kept whichever of 60 or more local disturbances lowered it, and r²SCAN+rVV10 relaxed it to zero stress. This case tried 5 of them, with their atoms relaxed again in VASP.", "check_against_measurements": "This case has no verdict of its own. r²SCAN+rVV10's medians, with zero-point energy, were compared with measurements by marks that were set beforehand. For He, Ne, H₂, O₂, Ar and N₂ in plain, melt-quenched amorphous SiO₂ they're 0.07 eV from silica glass's heats of solution on average, and five bind too strongly. That passes the mark of 0.1 eV, but is 64% of their mean size, so it shows little more than that they're small. SiO₂ of ordinary density that was built by bond switching does the same.", "known_errors": "These are in r²SCAN+rVV10, with percentages of the values' mean size. A case's cells scatter by 0.12 eV (33%) on average, as a standard deviation, so a median of five is itself rough. In cells of 22 films, nearly all of light elements, eight k-points, relaxing at the final settings, or single points in a second code (our DFT code) each moved the value by at most 0.006 eV (under 2%) on average, as did eight copies of the cell with one molecule, in the learned potential. A harder search from another seed found a site more than 0.05 eV lower in 1 of 30 cells, by 0.38 eV (57% of that one).", "film_alone": {"atoms_in_a_cell": {"Si": 30, "C": 10, "O": 55, "H": 30}, "density_g_per_cm3": 1.81, "median_gap_at_Γ_eV": {"r²SCAN+rVV10": 6.2, "rev-vdW-DF2": 5.37, "PBE0-D3(BJ)": 8.0, "r²SCAN": 6.34}}, "definitions": "A cell's energy of solution is that of moving one molecule or atom from the vacuum to the lowest site found in that cell, and is negative where it binds. The gas has to stay whole, with no new covalent bond, though it may bind to a metal's ion, and H₂O, NH₃, HF and H₂ to any cation. The potential relaxed it from dozens of starts in each cell, and r²SCAN+rVV10 from the lowest few of those. A real film also has rare sites that cells so small lack, which could hold the first of a gas more tightly. The gas's vibrations are harmonic, with the film held. One whose force constant is negative or under 0.05 eV/Å² is listed as soft, and is raised to that wherever it's used. The film's strain energy is that of its atoms as they stand, with the gas taken away, minus the relaxed film's. Two of the film's atoms count as bonded up to 0.33 Å beyond their covalent radii's sum, but not a metal to a metal, Si or Ge, nor two cations that only share an edge. A bond is listed as broken or made only if their distance also changes by more than 0.5 Å.", "cells_with_a_value": 5, "free_gas_in_r²SCAN+rVV10": {"bonds_Å": [1.277], "wavenumbers_per_cm": [2950]}, "median_energy_of_solution_eV": {"r²SCAN+rVV10": -0.45, "rev-vdW-DF2": -0.42, "PBE0-D3(BJ)": -0.44, "r²SCAN": -0.24}, "methods_with_dispersion_agree": {"on_the_sign": true, "spread_eV": 0.03, "as_a_percent_of_r²SCAN+rVV10's": 7}, "r²SCAN+rVV10's_median_with_the_gas's_zero-point_energy_eV": -0.4, "by_cell": {"cell 1": {"energy_above_the_free_gas_eV": {"r²SCAN+rVV10": -0.44, "rev-vdW-DF2": -0.42, "PBE0-D3(BJ)": -0.44, "r²SCAN": -0.25}, "r²SCAN+rVV10": {"zero-point_energy_above_the_free_gas's_eV": 0.05, "gas's_wavenumbers_per_cm": [20, 70, 110, 460, 540, 2570], "gas's_bonds_Å": [1.305], "nearest_contacts_Å": "H···O 1.79, H···H 2.87, H···Si 2.90, H···Si 2.90, H···O 2.97, Cl···H 3.05", "gas's_Bader_charge": -0.03, "from_its_centre_to_the_untouched_film's_nearest_atom_Å": 2.72, "film's_largest_move_Å": "H 0.21", "film's_strain_energy_eV": 0.03, "film's_bonds_changed": "none", "gas's_atoms_from_its_centre_Å": "Cl 0.00 0.03 0.02; H -0.12 -1.10 -0.62", "film's_atoms_within_4_Å_of_that_centre": "H 1.72 -1.84 1.45; O -0.25 -2.61 -1.58; H 2.55 1.71 0.15; O -2.38 2.34 -0.40; H 1.94 2.77 -1.13; H -0.75 2.74 2.20; O -3.46 0.02 -1.02; H 0.95 -3.40 1.13; C 1.91 -2.90 1.31; H 1.30 -0.67 -3.43; C 2.52 2.75 -0.20; O -2.76 -2.47 -0.67; H 0.08 -2.34 3.01; Si -3.15 1.52 -1.54; H -2.28 1.91 2.52; H 1.98 3.35 0.54; O -2.23 1.52 -2.86; O 2.35 -2.80 -1.54"}}, "cell 2": {"energy_above_the_free_gas_eV": {"r²SCAN+rVV10": -0.46, "rev-vdW-DF2": -0.42, "PBE0-D3(BJ)": -0.43, "r²SCAN": -0.24}, "r²SCAN+rVV10": {"zero-point_energy_above_the_free_gas's_eV": 0.05, "gas's_wavenumbers_per_cm": [30, 80, 130, 430, 540, 2580], "gas's_bonds_Å": [1.304], "nearest_contacts_Å": "H···O 1.78, Cl···H 2.68, H···O 2.73, H···Si 2.83, H···Si 2.90, Cl···H 3.00", "gas's_Bader_charge": -0.02, "from_its_centre_to_the_untouched_film's_nearest_atom_Å": 2.58, "film's_largest_move_Å": "H 0.18", "film's_strain_energy_eV": 0.04, "film's_bonds_changed": "none", "gas's_atoms_from_its_centre_Å": "Cl 0.00 -0.02 -0.03; H 0.15 0.83 0.94", "film's_atoms_within_4_Å_of_that_centre": "H -2.37 -0.57 -1.18; H -0.65 -0.73 -2.87; O 0.29 1.97 2.31; H 2.38 -1.90 0.37; H 0.63 -1.86 -2.41; H 3.38 -0.55 -0.17; O 2.25 0.31 2.60; C 0.22 -1.28 -3.24; O 2.07 0.81 -2.71; H -3.00 -1.46 1.25; C 3.32 -1.37 0.55; O -3.16 1.81 0.37; O 1.93 2.94 -1.08; C -3.34 -0.26 -1.57; Si 1.57 1.59 3.28"}}, "cell 3": {"energy_above_the_free_gas_eV": {"r²SCAN+rVV10": -0.46, "rev-vdW-DF2": -0.44, "PBE0-D3(BJ)": -0.44, "r²SCAN": -0.23}, "r²SCAN+rVV10": {"zero-point_energy_above_the_free_gas's_eV": 0.05, "gas's_wavenumbers_per_cm": [50, 70, 100, 400, 460, 2700], "gas's_bonds_Å": [1.297], "nearest_contacts_Å": "H···O 1.93, H···O 2.77, H···O 2.80, H···Si 2.85, H···H 2.93, H···Si 2.96", "gas's_Bader_charge": -0.01, "from_its_centre_to_the_untouched_film's_nearest_atom_Å": 2.93, "film's_largest_move_Å": "H 0.35", "film's_strain_energy_eV": 0.04, "film's_bonds_changed": "none", "gas's_atoms_from_its_centre_Å": "Cl 0.00 -0.02 -0.03; H -0.08 0.66 1.07", "film's_atoms_within_4_Å_of_that_centre": "H -2.46 -1.78 0.79; H 1.65 -1.72 2.06; O -0.49 1.79 2.59; H 2.87 -1.09 0.96; O -2.76 1.29 1.42; O 2.26 0.13 -2.49; H -1.25 -1.24 2.96; C 2.68 -1.36 2.00; O 1.38 2.58 -2.17; H 0.40 -3.62 0.09; O 2.05 1.34 2.76; Si 2.69 1.64 -2.12; H 0.25 -0.75 3.74; O 3.35 1.79 -0.64; Si -1.99 2.36 2.35; H -2.43 2.42 -1.82; O 0.16 3.90 -0.10; C -3.42 -1.52 1.23; Si -3.87 0.23 0.89"}}, "cell 4": {"energy_above_the_free_gas_eV": {"r²SCAN+rVV10": -0.43, "rev-vdW-DF2": -0.42, "PBE0-D3(BJ)": -0.44, "r²SCAN": -0.22}, "r²SCAN+rVV10": {"zero-point_energy_above_the_free_gas's_eV": 0.04, "gas's_wavenumbers_per_cm": ["soft", 40, 90, 330, 430, 2740], "gas's_bonds_Å": [1.293], "nearest_contacts_Å": "H···O 1.98, H···H 2.68, H···O 2.85, Cl···H 2.94, H···Si 2.97, H···O 3.04", "gas's_Bader_charge": -0.02, "from_its_centre_to_the_untouched_film's_nearest_atom_Å": 2.85, "film's_largest_move_Å": "H 0.16", "film's_strain_energy_eV": 0.02, "film's_bonds_changed": "none", "gas's_atoms_from_its_centre_Å": "Cl -0.01 -0.01 0.03; H 0.29 0.22 -1.20", "film's_atoms_within_4_Å_of_that_centre": "H -0.73 1.87 2.17; H 2.55 -1.19 -1.46; O 0.98 0.34 -3.05; O -2.10 0.65 -2.70; O 0.49 -2.28 -2.93; H -2.35 2.40 1.75; O 3.62 0.94 0.63; C -1.61 2.39 2.55; C 3.52 -0.75 -1.70"}}, "cell 5": {"energy_above_the_free_gas_eV": {"r²SCAN+rVV10": -0.45, "rev-vdW-DF2": -0.44, "PBE0-D3(BJ)": -0.45, "r²SCAN": -0.24}, "r²SCAN+rVV10": {"zero-point_energy_above_the_free_gas's_eV": 0.05, "gas's_wavenumbers_per_cm": ["soft", 80, 90, 390, 510, 2670], "gas's_bonds_Å": [1.299], "nearest_contacts_Å": "H···O 1.92, H···H 2.69, Cl···H 2.78, Cl···H 2.95, H···Si 2.97, H···C 3.01", "gas's_Bader_charge": -0.01, "from_its_centre_to_the_untouched_film's_nearest_atom_Å": 2.44, "film's_largest_move_Å": "H 0.42", "film's_strain_energy_eV": 0.04, "film's_bonds_changed": "none", "gas's_atoms_from_its_centre_Å": "Cl 0.02 0.00 -0.03; H -0.74 0.17 1.01", "film's_atoms_within_4_Å_of_that_centre": "H 1.78 1.59 1.43; H -1.31 -1.20 -2.37; H -2.73 -1.33 0.00; H 3.00 -0.78 0.36; O -1.97 0.27 2.48; H -3.46 0.26 -0.27; C -3.54 -0.67 0.31; O 1.64 -0.37 -3.31; C 2.14 2.59 1.66; C -1.01 -1.51 -3.37; O 1.09 -1.72 3.41; O 0.51 3.96 -0.26"}}}, "run_times": ["r²SCAN+rVV10 relaxation and vibrations of the free gas, in VASP (2 atoms): 303 s on 16 vCPUs (Intel Xeon).", "single points in r²SCAN+rVV10, then rev-vdW-DF2, then r²SCAN, then PBE0-D3(BJ), in VASP, 16 runs (2 to 127 atoms): 176 to 1,964 s each on 16 vCPUs (AMD EPYC, Intel Xeon).", "r²SCAN+rVV10 relaxation of the film alone, in VASP, 10 runs (125 atoms): 247 to 957 s each on 16 vCPUs (AMD EPYC, Intel Xeon).", "the search for sites and paths with the learned potential PET-MAD-S 1.6, 5 runs (127 atoms): 4,899 to 10,418 s each on 16 vCPUs (AMD EPYC).", "r²SCAN+rVV10 relaxation of the gas at a site, in VASP, 20 runs (127 atoms): 156 to 483 s each on 16 vCPUs (AMD EPYC, Intel Xeon).", "r²SCAN+rVV10 search for the saddle at a top, in VASP, 54 runs (127 atoms): 376 to 4,336 s each on 16 vCPUs (AMD EPYC, Intel Xeon).", "r²SCAN+rVV10 relaxations from both sides of the highest top, in VASP, 5 runs (127 atoms): 1,249 to 2,919 s each on 16 vCPUs (AMD EPYC, Intel Xeon).", "single points in r²SCAN+rVV10, in VASP, 10 runs (125 atoms): 227 to 416 s each on 16 vCPUs (AMD EPYC, Intel Xeon).", "r²SCAN+rVV10 vibrations of the gas in the held film, in VASP, 10 runs (127 atoms): 557 to 1,340 s each on 16 vCPUs (AMD EPYC, Intel Xeon)."]}